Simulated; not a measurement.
{"formula": "Sn2WO5", "space_group": "P2_1/c", "property": "orbital make-up of the electronic states", "method": {"name": "r²SCAN+rVV10, with Löwdin's projections of the states", "program": "our DFT code", "known_error": "In our tests on 61 crystals, our DFT code and VASP agreed within 0.05 eV on a centre and 1 point on a share nine times in ten, but another choice of orbitals often changes a share by 10 to 60% of itself, and typically moves a centre by 0.1 eV, or by 0.3 for an early metal's d and 0.7 for a metal's p."}, "notes": ["Our DFT code projects the states on free atoms' orbitals, made orthogonal by Löwdin's method, and our own script averages over energy, so counts and shares are approximate.", "A shell's centre is the mean energy of the middle 80% of its filled states, over all its element's atoms, and its marks are the means around their 10% and 90% points. Its count includes its share of the bonds, so a formally empty shell has one too.", "What a shell has below the lowest energy that is counted, as in the 2s bands of N, O and F, is left out, so its count can be short.", "Energies are from the valence-band top, and states are counted down to −12 eV, or −17 for Sn 5s. A shell may have gaps between its marks, so its centre is a mean and needn't be a level. Weight in a distant band can pull a mark far out, and the centre too.", "The shares of the highest filled and the lowest empty state are means over any states that are degenerate with them. Those within 0.3 eV can differ, since a flatter band nearby can outweigh that state.", "The rest of the states lies in shells that aren't named, such as most elements' outer s, or in no orbital, as between the atoms. Most metals' empty p shells aren't projected on, so their neighbours' counts and shares take in part of that weight.", "These states are calculated without spin–orbit coupling, which would split Sn 5p and W 5d.", "The remaining notes are on the crystal's structure and ground state.", "The gap in r²SCAN+rVV10 is typically 20 to 30% too narrow, by our tests."], "values": {"filled_shells": {"Sn 5s": {"electrons_per_atom": 1.6, "centre_eV": -3.75, "lower_mark_eV": -7.7, "upper_mark_eV": -0.3}, "Sn 5p": {"electrons_per_atom": 1.1, "centre_eV": -3.05, "lower_mark_eV": -6.2, "upper_mark_eV": -0.4}, "W 5d": {"electrons_per_atom": 3.1, "centre_eV": -5.16, "lower_mark_eV": -7.1, "upper_mark_eV": -2.7}, "O 2p": {"electrons_per_atom": 4.9, "centre_eV": -3.69, "lower_mark_eV": -6.6, "upper_mark_eV": -1.6}}, "shares_within_0.3_eV_of_the_valence_band_top_percent": {"Sn 5s": 38, "O 2p": 38, "Sn 5p": 18, "W 5d": 4, "the rest": 2}, "shares_within_0.3_eV_of_the_conduction_band_bottom_percent": {"W 5d": 56, "Sn 5p": 22, "O 2p": 17, "Sn 5s": 1, "the rest": 4}, "shares_of_the_highest_filled_state_percent": {"O 2p": 40, "Sn 5s": 37, "Sn 5p": 17, "W 5d": 4, "the rest": 2}, "shares_of_the_lowest_empty_state_percent": {"W 5d": 55, "Sn 5p": 25, "O 2p": 15, "the rest": 5}}, "structure": {"cell": {"a": 7.943, "b": 13.651, "c": 10.61, "beta": 114.41}, "sites": [["Sn", "4e", 0.059, 0.1501, 0.1083], ["Sn", "4e", 0.1931, 0.0982, 0.7984], ["Sn", "4e", 0.2601, 0.6476, 0.041], ["Sn", "4e", 0.4036, 0.6019, 0.7297], ["W", "4e", 0.2243, 0.168, 0.4626], ["W", "4e", 0.4317, 0.6736, 0.3954], ["O", "4e", 0.0161, 0.2157, 0.4862], ["O", "4e", 0.1479, 0.0587, 0.3755], ["O", "4e", 0.1756, 0.2372, 0.2921], ["O", "4e", 0.2212, 0.7193, 0.4167], ["O", "4e", 0.3082, 0.1134, 0.6507], ["O", "4e", 0.3119, 0.1809, 0.0617], ["O", "4e", 0.3516, 0.5633, 0.3046], ["O", "4e", 0.3741, 0.7419, 0.2206], ["O", "4e", 0.4825, 0.119, 0.9201], ["O", "4e", 0.4856, 0.1773, 0.5161]], "relaxed_in": "r²SCAN+rVV10", "starting_structure": "a calculated one from the Materials Project"}, "ground_state": {"method": "r²SCAN+rVV10", "program": "our DFT code", "energy_above_hull_meV_per_atom": 29, "magnetic_order": "none"}, "run_times": {"this_property": ["Our DFT code, r²SCAN+rVV10 single point with density of states (64 atoms, 36 k-points, 192-point k-mesh for the density of states): 8.8 min on 16 vCPUs (AMD EPYC)."]}}